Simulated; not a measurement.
{"formula": "Mn2F5", "space_group": "C2/c", "property": "altermagnetism and spin splitting", "method": {"name": "r²SCAN+U (U = 1.7 eV on Mn)", "program": "dft", "known_error": "Its classing of a given order agreed with a second analysis for all 137 antiferromagnets in our tests, so it is as sure as the calculated order and structure."}, "notes": ["These values belong to the calculated collinear order, which may well not be the real one, and another order would have others.", "In the calculated order, spins are parallel out to 3.47 Å, and opposed in all of the Mn–Mn pairs at 3.63 Å and in 1/3 at 3.75 Å. The real crystal's pattern can be another.", "The remaining notes are on the crystal's structure and ground state.", "r²SCAN+U can choose the wrong magnetic order, or give one to a crystal that really has none."], "caution": "The crystal's structure or ground state is in some doubt; see the notes after the results.", "values": {"is_altermagnet": false, "largest_spin_moment_within_a_sphere_μB": 3.8}, "structure": {"cell": {"a": 12.408, "b": 4.779, "c": 5.298, "beta": 98.05}, "sites": [["Mn", "8f", 0.123, 0.2219, 0.1005], ["F", "4e", 0, 0.9697, 0.25], ["F", "8f", 0.0966, 0.4424, 0.3951], ["F", "8f", 0.2056, 0.0646, 0.833]], "relaxed_in": "r²SCAN+U (U = 1.7 eV on Mn)", "starting_structure": "a calculated one from the Materials Project"}, "ground_state": {"method": "r²SCAN+U", "program": "dft", "energy_above_hull_meV_per_atom": 47, "magnetic_order": "antiferromagnetic", "kind_of_order_is_decided_in_this_method": false}, "notes_on_the_results": {"notes": ["It isn't an altermagnet, since a translation takes one spin's atoms to the other's, which makes the two spins' bands the same at every k-point. Of the orders that were searched, the best altermagnet lies 193 meV per Mn higher. That compares the best order of each sort on the structure and k-points of the search's rougher runs, and so leaves out what each gains by relaxing.", "The remaining notes are on the crystal's structure and ground state.", "Started from a learned potential's guess instead, DFT relaxes the crystal into another form, with space group C2/c and 12.36 Å³ per atom, which is 14 meV per atom lower.", "The crystal lies 47 meV per atom above another structure of this formula, one from our own calculations in space group P-1.", "The magnetic order is undecided, since the lowest states are too close to rank with confidence.", "The crystal comes out as a metal with its U, which suits insulators: a U favours moments, and an order of charges or orbitals that would open a gap can be missed."]}}